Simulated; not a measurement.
{"series": "added Br, on bare Cu(110)", "what_changes": "the coverage", "about": "These values are gathered from the members' own records, and the series may have further members that aren't given here. A pair of members is compared in the methods that have both. The methods disagree on it if two put it in opposite orders, each by more than any stated margin, and it's otherwise too close to tell if one is within that margin. Signs are counted likewise. A percentage is null where the mean size is within the margin. Agreement between methods doesn't show that they're right.", "quantities": [{"quantity": "the mean energy of 1/2 Br₂(g) → Br(surface), in eV", "methods_and_checks": ["r²SCAN+rVV10, on the lowest structures that a search on learned potentials and DFT's relaxations found. A mean or a change counts from the starting surface. RPBE and rev-vdW-DF2 are single points on the r²SCAN+rVV10 structures and lattice, and of those only rev-vdW-DF2 has dispersion. The cell keeps the untreated lattice, so a modified layer can be strained. Energies have no zero-point, thermal or spin–orbit terms, and none is a barrier. Against measurements, r²SCAN+rVV10 overbound atoms on metals by a mean 12% of their bonds (28% for halogens), where RPBE erred by 5%, and its shifts of levels were off by 38%. Both missed our marks."], "members": [{"member": "1.4 per nm², or 1/8 for each (1×1) cell of the unreconstructed face", "note": "The added atoms lie on the surface, and break none of its back bonds.", "r²SCAN+rVV10": -2.35, "RPBE": -1.63, "rev-vdW-DF2": -2.01}, {"member": "2.8 per nm², or 1/4 for each (1×1) cell of the unreconstructed face", "note": "The added atoms lie on the surface, and break none of its back bonds.", "r²SCAN+rVV10": -2.38, "RPBE": -1.63, "rev-vdW-DF2": -2.03}, {"member": "5.6 per nm², or 1/2 for each (1×1) cell of the unreconstructed face", "note": "The added atoms lie on the surface, and break none of its back bonds.", "r²SCAN+rVV10": -2.41, "RPBE": -1.62, "rev-vdW-DF2": -2.06}, {"member": "8.4 per nm², or 3/4 for each (1×1) cell of the unreconstructed face", "note": "The added atoms lie on the surface, and break none of its back bonds.", "r²SCAN+rVV10": -2.11, "RPBE": -1.18, "rev-vdW-DF2": -1.77}, {"member": "11.2 per nm², or 1 for each (1×1) cell of the unreconstructed face", "note": "Back bonds broken in the cell: 13. Added atoms that lie beneath a neighbour: 3. Atoms other than H, N, O, S and halogens that lie over 1.2 Å from the starting places that they best match: 2 Cu (up to 5.2 Å; 2 lifted by over 1.5 Å, and at most 3.6).", "r²SCAN+rVV10": -1.76, "RPBE": -1.03, "rev-vdW-DF2": -1.49}, {"member": "16.7 per nm², or 3/2 for each (1×1) cell of the unreconstructed face", "note": "Back bonds broken in the cell: 26. Added atoms that lie beneath a neighbour: 2. Atoms other than H, N, O, S and halogens that lie over 1.2 Å from the starting places that they best match: 4 Cu (up to 6.0 Å; 4 lifted by over 1.5 Å, and at most 4.7). Its own record lists a doubt.", "r²SCAN+rVV10": -1.48, "RPBE": -0.86, "rev-vdW-DF2": -1.25}], "agreement": {"margin": 0.03, "all methods": {"on_each_member's_sign": {"agree": 6, "disagree": 0}, "on_each_pair's_order": {"agree": 12, "disagree": 0, "too_close_to_tell": 3}}, "RPBE against r²SCAN+rVV10": {"on_each_member's_sign": {"agree": 6, "disagree": 0}, "on_each_pair's_order": {"agree": 12, "disagree": 0, "too_close_to_tell": 3}, "mean_difference": 0.757, "mean_absolute_difference_as_percent_of_the_mean_size": 36.3, "mean_absolute_difference_in_changes_between_members_as_percent_of_their_mean_size": 26.4}, "rev-vdW-DF2 against r²SCAN+rVV10": {"on_each_member's_sign": {"agree": 6, "disagree": 0}, "on_each_pair's_order": {"agree": 13, "disagree": 0, "too_close_to_tell": 2}, "mean_difference": 0.313, "mean_absolute_difference_as_percent_of_the_mean_size": 15.1, "mean_absolute_difference_in_changes_between_members_as_percent_of_their_mean_size": 12.4}}}, {"quantity": "the change of the work function, in eV", "methods_and_checks": [{"for": ["1.4 per nm², or 1/8 for each (1×1) cell of the unreconstructed face", "2.8 per nm², or 1/4 for each (1×1) cell of the unreconstructed face", "5.6 per nm², or 1/2 for each (1×1) cell of the unreconstructed face", "8.4 per nm², or 3/4 for each (1×1) cell of the unreconstructed face"], "about": "r²SCAN+rVV10, on the lowest structures that a search on learned potentials and DFT's relaxations found. A mean or a change counts from the starting surface. RPBE and rev-vdW-DF2 are single points on the r²SCAN+rVV10 structures and lattice, and of those only rev-vdW-DF2 has dispersion. The cell keeps the untreated lattice, so a modified layer can be strained. Energies have no zero-point, thermal or spin–orbit terms, and none is a barrier. Against measurements, r²SCAN+rVV10 overbound atoms on metals by a mean 12% of their bonds (28% for halogens), where RPBE erred by 5%, and its shifts of levels were off by 38%. Both missed our marks."}, {"for": ["11.2 per nm², or 1 for each (1×1) cell of the unreconstructed face", "16.7 per nm², or 3/2 for each (1×1) cell of the unreconstructed face"], "about": "r²SCAN+rVV10, on the lowest structures that a search on learned potentials and DFT's relaxations found. A mean or a change counts from the starting surface. RPBE and rev-vdW-DF2 are single points on the r²SCAN+rVV10 structures and lattice, and of those only rev-vdW-DF2 has dispersion. The cell keeps the untreated lattice, so a modified layer can be strained. Energies have no zero-point, thermal or spin–orbit terms, and none is a barrier. Against measurements, r²SCAN+rVV10 overbound atoms on metals by a mean 12% of their bonds (28% for halogens), where RPBE erred by 5%, and its shifts of levels were off by 38%. Both missed our marks. A rebuilt layer's shift of levels depends on the structure that its search ended in, which all the methods share. In 76 such layers a second search moved it by a mean 22% (0.24 eV) in r²SCAN+rVV10, and by up to 2 eV, with a change of sign. It moved 78 plain overlayers' shifts by a mean 4%, and seven of those by 0.05 to 0.5 eV."}], "members": [{"member": "1.4 per nm², or 1/8 for each (1×1) cell of the unreconstructed face", "r²SCAN+rVV10": 0.42, "RPBE": 0.42, "rev-vdW-DF2": 0.37}, {"member": "2.8 per nm², or 1/4 for each (1×1) cell of the unreconstructed face", "r²SCAN+rVV10": 0.68, "RPBE": 0.68, "rev-vdW-DF2": 0.59}, {"member": "5.6 per nm², or 1/2 for each (1×1) cell of the unreconstructed face", "r²SCAN+rVV10": 1.14, "RPBE": 1.1, "rev-vdW-DF2": 0.95}, {"member": "8.4 per nm², or 3/4 for each (1×1) cell of the unreconstructed face", "r²SCAN+rVV10": 0.77, "RPBE": 0.71, "rev-vdW-DF2": 0.63}, {"member": "11.2 per nm², or 1 for each (1×1) cell of the unreconstructed face", "r²SCAN+rVV10": 1.42, "RPBE": 1.37, "rev-vdW-DF2": 1.25}, {"member": "16.7 per nm², or 3/2 for each (1×1) cell of the unreconstructed face", "note": "Its own record lists a doubt.", "RPBE": 1.33, "rev-vdW-DF2": 1.22}]}, {"quantity": "the energy to take off Cu(g), in eV", "methods_and_checks": ["r²SCAN+rVV10. Each value is one local removal from the lowest structure that a search found, with ligands from within 5 Å. What stays behind was only relaxed, so a value is an upper bound, and can jump by several eV between members with the atom that was within reach and how well its hole heals. All the methods share those structures, so their agreement doesn't make such a jump a trend in etching. None has been checked against a measurement. RPBE and rev-vdW-DF2 are single points on the r²SCAN+rVV10 structures and lattice, and of those only rev-vdW-DF2 has dispersion. The cell keeps the untreated lattice, so a modified layer can be strained. Energies have no zero-point, thermal or spin–orbit terms, and none is a barrier."], "members": [{"member": "1.4 per nm², or 1/8 for each (1×1) cell of the unreconstructed face", "note": "Bonds cut: 7 Cu–Cu and 1 Cu–Br.", "r²SCAN+rVV10": 4.43, "RPBE": 3.28, "rev-vdW-DF2": 3.85}, {"member": "2.8 per nm², or 1/4 for each (1×1) cell of the unreconstructed face", "note": "Bonds cut: 7 Cu–Cu and 1 Cu–Br.", "r²SCAN+rVV10": 4.41, "RPBE": 3.3, "rev-vdW-DF2": 3.84}, {"member": "5.6 per nm², or 1/2 for each (1×1) cell of the unreconstructed face", "note": "Bonds cut: 7 Cu–Cu and 1 Cu–Br.", "r²SCAN+rVV10": 4.59, "RPBE": 3.45, "rev-vdW-DF2": 4.01}, {"member": "8.4 per nm², or 3/4 for each (1×1) cell of the unreconstructed face", "note": "Bonds cut: 7 Cu–Cu and 1 Cu–Br.", "r²SCAN+rVV10": 4.21, "RPBE": 2.98, "rev-vdW-DF2": 3.65}, {"member": "11.2 per nm², or 1 for each (1×1) cell of the unreconstructed face", "note": "Bonds cut: 7 Cu–Cu and 2 Cu–Br.", "r²SCAN+rVV10": 4.3, "RPBE": 3.01, "rev-vdW-DF2": 3.73}, {"member": "16.7 per nm², or 3/2 for each (1×1) cell of the unreconstructed face", "note": "Bonds cut: 4 Cu–Br. Its own record lists a doubt.", "RPBE": 3.73, "rev-vdW-DF2": 4.4}]}, {"quantity": "the energy to take off CuBr(g), in eV", "methods_and_checks": ["r²SCAN+rVV10. Each value is one local removal from the lowest structure that a search found, with ligands from within 5 Å. What stays behind was only relaxed, so a value is an upper bound, and can jump by several eV between members with the atom that was within reach and how well its hole heals. All the methods share those structures, so their agreement doesn't make such a jump a trend in etching. None has been checked against a measurement. RPBE and rev-vdW-DF2 are single points on the r²SCAN+rVV10 structures and lattice, and of those only rev-vdW-DF2 has dispersion. The cell keeps the untreated lattice, so a modified layer can be strained. Energies have no zero-point, thermal or spin–orbit terms, and none is a barrier."], "members": [{"member": "1.4 per nm², or 1/8 for each (1×1) cell of the unreconstructed face", "note": "Bonds cut: 7 Cu–Cu and 2 Cu–Br. It had none of its 1 ligand, and took 1 from other atoms.", "r²SCAN+rVV10": 4.45, "RPBE": 2.84, "rev-vdW-DF2": 3.75}, {"member": "2.8 per nm², or 1/4 for each (1×1) cell of the unreconstructed face", "note": "Bonds cut: 7 Cu–Cu and 1 Cu–Br. It had 1 of its 1 ligand already.", "r²SCAN+rVV10": 4.46, "RPBE": 2.76, "rev-vdW-DF2": 3.76}, {"member": "5.6 per nm², or 1/2 for each (1×1) cell of the unreconstructed face", "note": "Bonds cut: 7 Cu–Cu and 1 Cu–Br. It had 1 of its 1 ligand already.", "r²SCAN+rVV10": 4.45, "RPBE": 2.66, "rev-vdW-DF2": 3.77}, {"member": "8.4 per nm², or 3/4 for each (1×1) cell of the unreconstructed face", "note": "Bonds cut: 7 Cu–Cu and 2 Cu–Br. It had 1 of its 1 ligand already.", "r²SCAN+rVV10": 3.6, "RPBE": 1.52, "rev-vdW-DF2": 2.94}, {"member": "11.2 per nm², or 1 for each (1×1) cell of the unreconstructed face", "note": "Bonds cut: 4 Cu–Br. It had 1 of its 1 ligand already.", "r²SCAN+rVV10": 3.19, "RPBE": 1.87, "rev-vdW-DF2": 2.73}, {"member": "16.7 per nm², or 3/2 for each (1×1) cell of the unreconstructed face", "note": "Bonds cut: 4 Cu–Br. It had 1 of its 1 ligand already. Its own record lists a doubt.", "RPBE": 1.5, "rev-vdW-DF2": 2.6}]}, {"quantity": "the energy to take off CuBr₂(g), in eV", "methods_and_checks": ["r²SCAN+rVV10. Each value is one local removal from the lowest structure that a search found, with ligands from within 5 Å. What stays behind was only relaxed, so a value is an upper bound, and can jump by several eV between members with the atom that was within reach and how well its hole heals. All the methods share those structures, so their agreement doesn't make such a jump a trend in etching. None has been checked against a measurement. RPBE and rev-vdW-DF2 are single points on the r²SCAN+rVV10 structures and lattice, and of those only rev-vdW-DF2 has dispersion. The cell keeps the untreated lattice, so a modified layer can be strained. Energies have no zero-point, thermal or spin–orbit terms, and none is a barrier."], "members": [{"member": "2.8 per nm², or 1/4 for each (1×1) cell of the unreconstructed face", "note": "Bonds cut: 7 Cu–Cu and 3 Cu–Br. It had 1 of its 2 ligands, and took 1 from other atoms.", "r²SCAN+rVV10": 5.16, "RPBE": 3.15, "rev-vdW-DF2": 4.41}, {"member": "5.6 per nm², or 1/2 for each (1×1) cell of the unreconstructed face", "note": "Bonds cut: 7 Cu–Cu and 3 Cu–Br. It had 1 of its 2 ligands, and took 1 from other atoms.", "r²SCAN+rVV10": 5.21, "RPBE": 3.03, "rev-vdW-DF2": 4.47}, {"member": "8.4 per nm², or 3/4 for each (1×1) cell of the unreconstructed face", "note": "Bonds cut: 7 Cu–Cu and 3 Cu–Br. It had 1 of its 2 ligands, and took 1 from other atoms.", "r²SCAN+rVV10": 3.56, "RPBE": 0.74, "rev-vdW-DF2": 2.85}, {"member": "11.2 per nm², or 1 for each (1×1) cell of the unreconstructed face", "note": "Bonds cut: 4 Cu–Br. It had 2 of its 2 ligands already. With the rest in its lowest known form it would be 1.46 eV in r²SCAN+rVV10.", "r²SCAN+rVV10": 1.63, "RPBE": 0.72, "rev-vdW-DF2": 1.47}, {"member": "16.7 per nm², or 3/2 for each (1×1) cell of the unreconstructed face", "note": "Bonds cut: 4 Cu–Br. It had 2 of its 2 ligands already. Its own record lists a doubt.", "RPBE": 0.31, "rev-vdW-DF2": 1.73}]}]}